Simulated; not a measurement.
{"formula": "Hf2CrPd", "space_group": "P4/mmm", "property": "magnetic ground state among collinear orders", "method": {"name": "r²SCAN", "program": "our DFT code", "known_error": "On metals of V to Ni other than oxides and halides in our tests, it told rightly whether a magnet has a net moment or is an antiferromagnet in 82 of 96, made strong magnets' net moments 14% too large on average, and gave moments to 13 of 22 that have no magnetic order. Its competing phases and elements may have used any of our builds. Put on one zero, their energies agreed within 0.13 meV per atom in nine of ten, but about one magnetic run in fifty ended in another state."}, "notes": ["The moments are spins alone, and a site's is that within a sphere whose radius is about 0.4 of its atom's shortest bond.", "The values with spin–orbit coupling rest on a further run, with no atom moved and the spins started along c. All the others leave it out.", "Moments that are too large can reverse the polarisation's sign, as they do in iron.", "r²SCAN puts the magnetic metals Cr, Fe and Co too low in energy beside many of their compounds, so one that has been made can seem unstable, most of all where that element is among its competing phases.", "In our tests r²SCAN made most magnetic metals' net moments too large, a few by over half. A weak moment can be several times too large, and even a large one may not be real."], "caution": "Some of these results are doubtful; see the notes after them.", "structure": {"cell": {"a": 3.216, "c": 6.716}, "sites": [["Hf", "2g", 0, 0, 0.2394], ["Cr", "1c", 0.5, 0.5, 0], ["Pd", "1d", 0.5, 0.5, 0.5]], "relaxed_in": "r²SCAN", "starting_structure": "a calculated one from the Alexandria database"}, "values": {"magnetic_order": "ferromagnetic", "kind_of_order_is_decided_in_this_method": true, "net_moment_μB_per_formula_unit": 1.09, "magnetisation_T": 0.18, "site_moments_μB": {"Hf": -0.2, "Cr": 1.71}, "spin_polarisation_at_fermi_level_percent": -36, "with_spin_orbit": {"sizes_of_spin_moments_μB": {"Hf": 0.2, "Cr": 1.72}, "net_spin_moment_μB_per_formula_unit": 1.08}, "without_it_on_the_same_k_points": {"sizes_of_spin_moments_μB": {"Hf": 0.2, "Cr": 1.71}, "net_spin_moment_μB_per_formula_unit": 1.07}, "list_of_orders": [{"order": "parallel spins", "energy_meV_per_magnetic_atom": 0}, {"order": "spins opposed in none of the Cr–Cr pairs at 3.22 Å, none at 4.55 Å and all at 6.71 Å", "energy_meV_per_magnetic_atom": 5.2}, {"order": "spins opposed in 1/4 of the Cr–Cr pairs at 3.22 Å, half at 4.55 Å and all at 6.71 Å", "energy_meV_per_magnetic_atom": 78}, {"order": "spins opposed in half of the Cr–Cr pairs at 3.22 Å, all at 4.55 Å and all at 6.71 Å (1.2 μB on Cr)", "energy_meV_per_magnetic_atom": 86}, {"order": "spins opposed in all of the Cr–Cr pairs at 3.22 Å, none at 4.55 Å and all at 6.71 Å (1.1 μB on Cr)", "energy_meV_per_magnetic_atom": 155}]}, "ground_state": {"method": "r²SCAN", "program": "our DFT code", "energy_above_hull_meV_per_atom": 97}, "repeats": [{"of": "relaxation and ground state", "report": ["VASP relaxed Hf₂CrPd again in r²SCAN, from our DFT code's structure but with its own starting spins, with VASP's own PAW files and energies of the elements. Our DFT code's values are in brackets.", "It has space group P4/mmm, with a = 3.214 Å (3.216 Å), c = 6.693 Å (6.716 Å), and no atom shifted by more than 0.002 Å within the cell.", "Formation energy: −0.301 eV per atom (−0.289).", "Volume: 17.29 Å³ per atom (17.37).", "Gap: 0.00 eV (0.00).", "Net moment: 1.04 μB per formula unit (1.09).", "Largest site moment: 1.66 μB (1.71).", "Magnetism: ferromagnetic, with a net moment of 1.04 μB per formula unit (μ₀M = 0.175 T). The moments within atomic spheres, whose radii are about 0.4 of each atom's shortest bond and so grow with it, are Hf −0.20, Cr 1.66 μB.", "This is the lowest state found from 13 collinear starts. On the structure relaxed from parallel spins, rougher runs with fewer k-points give the states these energies in meV per Cr, by the share of Cr–Cr pairs that are opposed: parallel, 0; none at 3.22 Å, none at 4.55 Å and all at 6.68 Å, +5.8; 1/4 at 3.22 Å, half at 4.55 Å and none at 6.68 Å, +67; half at 3.22 Å, all at 4.55 Å and all at 6.68 Å (1.2 μB on Cr), +77; all at 3.22 Å, none at 4.55 Å and all at 6.68 Å (0.9 μB on Cr), +142. With the full k-points, and relaxed only where that promised a gain, the best other state lies 7.0 meV per Cr higher. The list leaves out further states, from +79 up."], "run_times": {"this_calculation": ["VASP, r²SCAN single point, 18 runs (light settings): from 52 s (4 atoms, 64 k-points, spin-polarised) to 61 min (8 atoms, 192 k-points, spin-polarised) on 4 vCPUs, summing to 2.2 h.", "VASP, r²SCAN single point, 5 runs (spin-polarised): from 5.8 min (8 atoms, 360 k-points) to 21 min (16 atoms, 96 k-points, light settings) on 16 vCPUs, summing to 52 min.", "The learned potential PET-OMat, finite-difference Hessian to precondition DFT's relaxation, 7 runs: from 7 s (4 atoms) to 15 s (8 atoms) on 4 vCPUs, summing to 71 s.", "VASP, r²SCAN relaxation, 6 runs (spin-polarised): from 1.7 min (4 atoms, 294 k-points, 2 steps) to 13 min (8 atoms, 350 k-points, 3 steps) on 16 vCPUs, summing to 54 min.", "VASP, r²SCAN relaxation (4 atoms, 294 k-points, 4 steps): 2.9 min on 4 vCPUs (Intel Xeon).", "VASP, r²SCAN single point with band energies (4 atoms, 1,568 k-points, bands at 160 k-points, spin-polarised): 3.4 min on 16 vCPUs (Intel Xeon).", "Together these used 38 vCPU-hours."]}}], "notes_on_the_results": {"notes": ["By their coarse meshes of k-points, the list's energies can be several meV off.", "The polarisation is averaged over about 0.1 eV, and is negative since it favours the minority spin.", "This is the lowest state found from 13 collinear starts. The list's distances and energies, per Cr, are from rougher runs with fewer k-points, on the structure relaxed from parallel spins. With the two compared states relaxed and with the full k-points, the best other state lies 8.6 meV per Cr higher. The list leaves out further states, from +89 up."]}}